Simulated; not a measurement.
{"fragment": "CH3", "formula": "CH3", "covered_by": "tmm*, 2 in the cell, or 1.9 a nm²", "abbreviations": {"tmm": "trimethylenemethane, C4H6"}, "face": "RuAl(100)", "about": "Part of a network of reactions for the thermal atomic layer deposition of RuAl on itself. The slab was cut from the crystal at rev-vdW-DF2's lattice (a = 2.993 Å), and is 8.8 Å thick, with its lowest 57% of atoms held and Al outermost. In rev-vdW-DF2 it had the lowest surface energy of 8 endings of 5 low-index faces that aren't polar, each in its smallest cell, at chemical potentials midway between those of the film's equilibria with its two neighbouring solids. In rev-vdW-DF2's tests of this slab with Cl, CO and an adatom, a finer k-mesh than the energies' moved an energy of adsorption by up to 0.02 eV (0.9%), a wider cell (where the site was the same) by 0.02 eV (0.9%), and more held layers by 0.02 eV (1.2%), where the percentages are of those energies' mean size.", "method": "Plane-wave PAW DFT in our DFT code. rev-vdW-DF2 made the structures and vibrations, from starts that learned potentials proposed, and r²SCAN+rVV10, optB88-vdW and RPBE are single points on those structures. optB88-vdW is close kin to rev-vdW-DF2, so their agreement shows little. RPBE has no dispersion, so it binds large fragments too weakly, to the slab and to each other. A star marks what is adsorbed. Energies are electronic, with no zero-point energy unless they say so. PET-MAD ran with D3 dispersion. The slab is Al48Ru36, with its lowest 48 atoms held, in a cell of 1.07 nm² by 25 Å, with a dipole correction. Its k-mesh is 2×2 shifted for structures and 3×3 for energies, which are extrapolated from a Gaussian smearing of 0.2 eV. Each energy had a search for lower electronic states. rev-vdW-DF2's also tested for a magnet, and the other methods have spin only where it found one. In a bond or a structure the slab's atoms are marked (s) and the layer's (l), and z is from the slab's highest atom under the layer alone. Atoms count as bonded within 1.22 times the sum of their covalent radii plus 0.1 Å, and hollows of different stacking aren't told apart. Wavenumbers are with the slab held still, so by the reduced mass the stretch of a bond to one of its atoms is too low, by up to about half where that atom is much the lighter. The layer is held still too, so the stretch of a heavy atom's bond to one of its light atoms can be several times too low. The layer's copies are spectators, and whatever the equation names is added to them. Every structure has that same count, which stay whole on the slab but are arranged anew, and its energy is taken against the layer alone, as its own search arranged it, which needn't be the lowest way. What is added can squeeze the spectators into the rest of a small cell, which can cost more than on a wide face at this coverage. Only a metal atom that is added, bare or in a complex, may bond to spectators, and not if one of its ligands is their like. Any other bond to one counts as another species, and so as another step. Whether such a layer would form, or last at a process's temperature, isn't tested here.", "the_layer_alone_in_rev-vdW-DF2": {"copies_by_their_bonds": {"C to 1 Al (×3)": 2}}, "known_errors": ["Against 9 binding energies of H, O and small molecules on Ru, Rh and Ir, derived from measurements, the mean absolute error was 0.33 eV (29% of the mean size) in rev-vdW-DF2, 0.49 (43%) in r²SCAN+rVV10, 0.33 (29%) in optB88-vdW and 0.29 (25%) in RPBE. In rev-vdW-DF2, all of them were too strong. RPBE's error is mostly that of NH₃ and two alkanes, which it binds too weakly or not at all. In rev-vdW-DF2, 7 differences between them of over 0.2 eV (0.61 on average) were 25% off, and 100% had the right sign. So rev-vdW-DF2 missed our pass mark (0.2 eV and 25%, with differences under 50% off and 85% right in sign). Trends between faces are barely tested. No measured case had a halogen, a precursor or a large ligand, or was on Mo or a compound.", "That check is of clean faces. Among spectators only two values were checked, water's binding among O on Ru and CO's barrier to burning among O on Rh (with 0.44 of a layer, against the measured 0.5), and the mean absolute error was 0.18 eV (20% of the mean size) in rev-vdW-DF2, 0.33 (37%) in r²SCAN+rVV10, 0.18 (21%) in optB88-vdW and 0.27 (30%) in RPBE. These are too few for a pass.", "A lower arrangement may exist. A fragment that is no step's reactant has seldom had such a start.", "Of 161 random states and tops on covered faces, a search twice as long from another seed found one lower by over 0.1 eV for 29 (18%), by 1.12 eV at most, and only a higher one for 25. It found one for 1 of the 2 that had none.", "In 14 random cases with no spin in the narrower cells, VASP's r²SCAN+rVV10 gave the saddles' heights over their two ends within 0.008 eV of this program's on average (1.0% of their mean size), and 0.04 eV at worst."], "search": "The learned potential PET-MAD relaxed 68 starts, and then 32 changes to the lowest. Some were set aside, as a spectator broke up (7 starts); it bonded to a spectator (4 starts). Another learned potential relaxed the lowest again. DFT relaxed 3 of the proposed structures.", "reaction": "CH3(g) → CH3*", "its_energy_eV": {"covered": {"rev-vdW-DF2": -2.4, "r²SCAN+rVV10": -2.19, "optB88-vdW": -2.45, "RPBE": -1.98, "range": "0.47 eV, 21% of their mean size (0.26 eV without RPBE)", "signs": "agree"}, "clean": {"rev-vdW-DF2": -2.35, "r²SCAN+rVV10": -2.12, "optB88-vdW": -2.38, "RPBE": -2.03}}, "rise_from_the_clean_face_eV": {"rev-vdW-DF2": -0.05, "r²SCAN+rVV10": -0.06, "optB88-vdW": -0.07, "RPBE": 0.05, "range": "0.12 eV, of values near zero (0.02 eV without RPBE)", "signs": "differ, but only by RPBE's"}, "in_rev-vdW-DF2": {"bonded": "C to 1 Al", "bonded_on_the_clean_face": "C to 1 Al", "bonds_to_the_slab_Å": {"C1–Al(s)": [2.01]}, "own_bonds_Å": {"C1–H2": 1.1, "C1–H3": 1.1, "C1–H4": 1.1}, "bader_charge_e": -0.78, "bader_charges_e": {"C1": -0.69, "H2": -0.03, "H3": -0.03, "H4": -0.03}, "work_function_eV": {"the_layer_alone": 3.76, "with_it": 3.99}, "to_the_nearest_spectators_Å": ["H4–H(l) 2.86", "C1–H(l) 3.25"], "structure_Å": "C1 0.00 0.00 2.06; H2 1.02 -0.06 2.46; H3 -0.57 -0.85 2.49; H4 -0.45 0.93 2.46; Al(s) -0.01 -0.01 0.04; H(l) -1.64 3.51 2.35; H(l) -3.23 0.24 2.33"}, "run_times": ["a search for a fragment's layers with the learned potential PET-MAD (144 atoms): 2,945 s on 16 vCPUs (AMD EPYC).", "anneals by molecular dynamics, and relaxations with a learned potential, and not DFT (104 atoms): 141 s on one shared H100.", "relaxations with a learned potential, and not DFT, 2 runs (104 to 108 atoms): 1 to 2 s each on one shared H100.", "rev-vdW-DF2 relaxation of a slab in our DFT code, 8 runs (104 to 108 atoms): 37 to 108 s each on 16 vCPUs (AMD EPYC, Intel Xeon).", "rev-vdW-DF2 single point on a slab in our DFT code, with a search for lower electronic states, 4 runs (104 to 108 atoms): 25 to 391 s each on 16 vCPUs (AMD EPYC).", "a search for a fragment's poses with the learned potential PET-MAD (88 atoms): 96 s on 16 vCPUs (Intel Xeon).", "a search for a fragment's poses among spectators with the learned potential PET-MAD (108 atoms): 210 s on 16 vCPUs (AMD EPYC).", "r²SCAN+rVV10 single point on a slab in our DFT code, with a search for lower electronic states, 2 runs (104 to 108 atoms): 263 to 363 s each on 16 vCPUs (Intel Xeon).", "optB88-vdW single point on a slab in our DFT code, with a search for lower electronic states, 2 runs (104 to 108 atoms): 62 to 67 s each on 16 vCPUs (Intel Xeon).", "RPBE single point on a slab in our DFT code, with a search for lower electronic states, 2 runs (104 to 108 atoms): 48 to 77 s each on 16 vCPUs (AMD EPYC, Intel Xeon).", "rev-vdW-DF2 force constants of an adsorbate by finite differences in our DFT code (108 atoms): 367 s on 16 vCPUs (Intel Xeon)."]}